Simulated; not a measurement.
{"formula": "MnTiO3", "space_group": "R3c", "property": "spontaneous polarisation and its reversal", "method": {"name": "r²SCAN+U (U = 1.7 eV on Mn and 1.4 eV on Ti), by the Berry phase along a path from a relaxed non-polar structure, at 0 K", "program": "The DFT code, with our own scripts for that structure, the path, the branch and the barrier", "known_error": "In our tests on 22 ferroelectric phases, the polarisation at 0 K was typically 28% from the one measured at finite temperature and usually too high, by half or more in all five with barriers under 5 meV per atom. At worst it was 6.6 times the measured one in SrBi₂Ta₂O₉ and 3.5 times in Sn₂P₂S₆, or 1.9 and 2.3 times other published values, which we took up only after seeing those misses. No measurement tests the barrier or the field."}, "notes": ["The polarisation is the change from the reference, a non-polar structure halfway to the reversed crystal, on the one branch that the Berry phase follows over 6 points of a path from there to the crystal, which are interpolated and not relaxed. It is the charge that this route carries, and one that moves other atoms, or turns whole molecules, can give another size or the opposite sign.", "The reference was relaxed with its symmetry held, and is given with its own axes, origin and order of sites.", "The shifts of the crystal's sites run from the reference to the crystal, and are measured from the mean of the O atoms.", "The reference is the top of the path. Another route could be easier.", "The ideal field comes from the path's steepest slope of the energy against the polarisation, with the whole crystal turning over at once. Real crystals switch at far lower fields, by moving the walls between domains, if they don't break down first.", "Of five far references that were found, DFT was given only the two that a learned potential, PET-OMat, chose after relaxing each itself. No value here is the potential's.", "The remaining notes are on the crystal's structure and ground state.", "The measured crystal that matches it was made under high pressure, and may be only metastable at normal pressure.", "A real form can lie above another if it is made at high pressure or temperature. DFT can also misrank two forms, as r²SCAN puts rutile above anatase, and hcp Co above bcc.", "In our tests on oxides of divalent Mn or Ni, the gap in r²SCAN with a U was mostly too narrow, by up to 1.8 eV.", "r²SCAN+U can choose the wrong magnetic order, or give one to a crystal that really has none."], "caution": "Some of these results are doubtful; see the notes after them.", "values": {"spontaneous_polarisation_μC_per_cm2": 90.7, "switching_barrier_upper_bound_meV_per_atom": 40.3, "polar_well_depth_upper_bound_meV_per_atom": 40.3, "ideal_switching_field_upper_bound_MV_per_cm": 10.3, "its_components_along_the_axes_μC_per_cm2": {"c": 90.7}, "quanta_between_branches_μC_per_cm2": {"c": 205}, "shifts_along_the_polarisation_Å": {"Mn": 0.66, "Ti": 0.28, "O": 0.0}, "reference_band_gap_eV": 2.24, "reference_energy_above_the_crystal_meV_per_atom": 40.3, "reference_structure": {"space_group": "R-3c", "cell": {"a": 5.254, "c": 13.303}, "sites": [["Mn", "6a", 0, 0, 0.25], ["Ti", "6b", 0, 0, 0], ["O", "18e", 0.3914, 0, 0.25]]}}, "structure": {"cell": {"a": 5.203, "c": 13.777}, "sites": [["Mn", "6a", 0, 0, 0], ["Ti", "6a", 0, 0, 0.2219], ["O", "18b", 0.0568, 0.342, 0.2851]], "relaxed_in": "r²SCAN+U (U = 1.7 eV on Mn and 1.4 eV on Ti)", "starting_structure": "a measured one from the Crystallography Open Database"}, "ground_state": {"method": "r²SCAN+U", "program": "dft", "energy_above_hull_meV_per_atom": 37, "magnetic_order": "antiferromagnetic"}, "notes_on_the_results": {"notes": ["The path has a gap at every point that was calculated.", "Another reference, in space group R-3c, lies 317 meV per atom above the crystal. Its unrelaxed path's barrier is 317 meV per atom. By that route the polarisation would be 114 μC/cm² along −c, since other atoms end in other places, and so more or less charge is carried across the crystal.", "The search went on to far references, which take a large shear, or a shift of over 1.2 Å for some atom or 0.56 Å as a root mean square. Their paths' values are printed only for comparison, since a real crystal may well not switch by so long a route.", "A far one, in space group Imma, lies 338 meV per atom above the crystal. Its unrelaxed path's barrier is 338 meV per atom, and it carries 22.4 μC/cm².", "The remaining notes are on the crystal's structure and ground state.", "The crystal lies 37 meV per atom above another structure of this formula, a measured one (COD 9007384) in space group R-3."]}, "run_times": {"this_property": ["r²SCAN+U relaxation (10 atoms, 108 k-points, spin-polarised, 6 steps): 14 s on 4 vCPUs (AMD EPYC).", "r²SCAN+U relaxation, 6 runs (10 atoms, spin-polarised): from 8 s (108 k-points, 7 steps) to 46 s (100 k-points, 20 steps) on 16 vCPUs (AMD EPYC), summing to 2.1 min.", "r²SCAN+U single point, 2 runs (10 atoms, 7×7×7 k-mesh, spin-polarised): 13 to 17 s each on 4 vCPUs (AMD EPYC).", "r²SCAN+U single point (10 atoms, 7×7×7 k-mesh, spin-polarised): 7 s on 16 vCPUs (AMD EPYC).", "r²SCAN+U single point with band energies, 6 runs (10 atoms, 7×7×7 k-mesh, spin-polarised): from 7 s (bands at 15 k-points) to 18 s (bands at 284 k-points) on 16 vCPUs (AMD EPYC), summing to 68 s.", "r²SCAN+U single point with band energies, 4 runs (10 atoms, 7×7×7 k-mesh, spin-polarised): from 16 s to 18 s (both of those: bands at 7 k-points) on 4 vCPUs (AMD EPYC), summing to 69 s.", "r²SCAN+U single point with Berry-phase polarisation, 12 runs (10 atoms, 7×7×7 k-mesh, spin-polarised): 54 s to 2.0 min each on 4 vCPUs (AMD EPYC), summing to 17 min.", "r²SCAN+U single point with Berry-phase polarisation, 9 runs (10 atoms, 7×7×7 k-mesh, spin-polarised): 36 s to 1.9 min each on 16 vCPUs (AMD EPYC), summing to 10 min.", "The learned potential PET-OMat, screening of polarisation-switching paths (10 atoms, 5 paths): 28 s on 4 vCPUs (AMD EPYC).", "Together these used 4.8 vCPU-hours."]}}